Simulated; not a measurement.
{"formula": "Pd3Pt3In", "space_group": "P6_3/m", "property": "plasma frequency and Fermi velocity", "method": {"name": "r²SCAN", "program": "The DFT code and BoltzTraP2 26.3.1", "known_error": "In our tests on 28 metals, its plasma frequencies missed the measured ones by 13% in the median and were mostly too high, most of all in the magnets Fe and FeSn, at 1.7 and 2.6 times the measured."}, "notes": ["BoltzTraP2 interpolated the bands from 16720 irreducible k-points. The sums over the Fermi surface are at 300 K, without spin–orbit coupling. The plasma frequency is Drude's, unscreened. All electrons are taken to have one mean free path λ, which isn't calculated. Correlations that make electrons heavier are left out.", "These are the figures of the magnetic order that is given, and can change much with that order."], "caution": "The crystal's structure or ground state is in some doubt; see the notes after the results.", "structure": {"cell": {"a": 7.383, "c": 4.667}, "sites": [["Pd", "6h", 0.0439, 0.237, 0.25], ["Pt", "6h", 0.4662, 0.3774, 0.25], ["In", "2c", "1/3", "2/3", 0.25]], "relaxed_in": "r²SCAN", "starting_structure": "a calculated one from the Alexandria database"}, "values": {"plasma_frequency_eV": 3.31, "rms_fermi_velocity_1e5_m_per_s": 2.19, "resistivity_times_mean_free_path_1e-16_ohm_m2": 12.6, "lowest_plasma_frequency_eV": 3.15, "highest_plasma_frequency_eV": 3.6, "resistivity_times_mean_free_path_along_best_axis_1e-16_ohm_m2": 10.7, "resistivity_times_mean_free_path_along_worst_axis_1e-16_ohm_m2": 13.8, "spin_polarisation_of_current_percent": 31}, "ground_state": {"method": "r²SCAN", "program": "dft", "energy_above_hull_meV_per_atom": 88, "magnetic_order": "ferromagnetic", "kind_of_order_is_decided_in_this_method": false}, "notes_on_the_results": {"notes": ["The plasma frequency is 3.15 eV in the ab plane and 3.60 along c, with a root mean square of 3.31.", "The resistivity times λ is 13.8 × 10⁻¹⁶ Ω m² in the ab plane and 10.7 along c, with a harmonic mean of 12.6.", "The mean plasma frequency is 2.68 eV for the majority spin and 1.95 eV for the minority spin, which add in squares. In these sums the two spins have 0.41 and 0.97 states per eV and atom, with root-mean-square velocities of 3.24 and 1.54 × 10⁵ m/s. With one relaxation time, the current's spin polarisation is 31%, in favour of the majority spin.", "The remaining notes are on the crystal's structure and ground state.", "The magnetic order is undecided, since the lowest states are too close to rank with confidence. DFT often gives a metal weak moments that the real one lacks, so this one's may not be real."]}, "run_times": {"this_property": ["r²SCAN single point with band energies, 82 runs (14 atoms, 539 k-points, spin-polarised): from 30 s (bands at 54 k-points) to 3.0 min (bands at 356 k-points) on 16 vCPUs (Intel Xeon), summing to 96 min.", "BoltzTraP2, band interpolation and Boltzmann transport, 5 runs (14 atoms): from 7 s (26 bands, 54 irreducible k-points) to 44 s (25 bands, 2,100 irreducible k-points) on 4 vCPUs (AMD EPYC), summing to 93 s.", "BoltzTraP2, band interpolation and Boltzmann transport, 2 runs (14 atoms, 26 bands): 3.0 min (5,945 irreducible k-points) and 20 min (16,720 irreducible k-points) on 32 vCPUs (AMD EPYC).", "Together these used 38 vCPU-hours."]}}